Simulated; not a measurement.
{"formula": "ZnPtSbO6", "space_group": "P-31c", "property": "relaxed structure and formation energy", "method": {"name": "r²SCAN", "program": "dft", "known_error": "On oxides and halides in our tests, it missed measured formation enthalpies by 0.07 eV per atom and volumes by 1% on average. Its competing phases and elements may have used any of our builds. Put on one zero, their energies agreed within 0.13 meV per atom in nine of ten, but about one magnetic run in fifty ended in another state."}, "notes": ["A learned potential took the relaxation's first steps, and DFT finished it. No distortion of lower symmetry was looked for, except any that an order of spins or orbitals brings, so the crystal may be unstable against one.", "The values with spin–orbit coupling rest on a further run, with no atom moved and the spins started along c. All the others leave it out.", "The hull is built from a list of measured and predicted phases of these elements, in the same method. Most of those were relaxed by a learned potential and then loosely by DFT, which in a few left the potential's cell as it was.", "In our tests the cohesive energies of 22 transition metals missed by 0.4 eV per atom on average, and a compound carries its elements' errors in proportion.", "The states at the Fermi level are averaged over about 0.1 eV.", "The formation energy is relative to hcp Zn, fcc Pt, rhombohedral Sb and O₂ molecules.", "Our list of phases has no other structure of this formula, so none was compared.", "Without a U, r²SCAN can turn an insulating oxide or halide with moments into a metal.", "r²SCAN can give a metal moments that are too large, or that the real one lacks, and can choose the wrong order."], "caution": "Some of these results are doubtful; see the notes after them.", "values": {"formation_energy_eV_per_atom": -1.095, "energy_above_hull_meV_per_atom": 104, "cohesive_energy_eV_per_atom": 4.07, "band_gap_eV": 0.0, "states_at_fermi_level_per_eV_per_atom": 0.34, "unenhanced_sommerfeld_coefficient_mJ_per_K2_per_mol_of_atoms": 0.8, "density_g_per_cm3": 7.81, "volume_Å3_per_atom": 11.29, "magnetic_order": "ferromagnetic", "kind_of_order_is_decided_in_this_method": true, "net_moment_μB_per_formula_unit": 1.0, "formation_energy_with_spin_orbit_eV_per_atom": -1.104, "band_gap_with_spin_orbit_eV": 0.0, "states_at_fermi_level_with_spin_orbit_per_eV_per_atom": 0.55, "dimensions_of_bonding": 3, "is_polar": false, "nearest_neighbours_Å": {"Pt–O": 1.98, "Sb–O": 2.0, "Zn–O": 2.13}, "neighbours": {"Zn": "6 O at 2.13 Å [ZnO₆ octahedron, angles 86 to 94°]", "Pt": "6 O at 1.98 Å [PtO₆ octahedron, angles 83 to 95°]", "Sb": "6 O at 2.00 Å [SbO₆ octahedron, angles 82 to 95°]", "O": "1 Pt at 1.98 Å, 1 Sb at 2.00 Å and 1 Zn at 2.13 Å"}, "shortest_distances_of_other_pairs_Å": {"Pt–Sb": 2.99, "Zn–Pt": 3.7, "Zn–Sb": 3.7}, "lowest_mixture_of_other_formulas": [{"formula": "ZnSb2O6", "space_group": "P4_2/mnm", "share_of_atoms": 0.5, "formation_energy_eV_per_atom": -1.604, "structure_is_from": "the Materials Project"}, {"formula": "PtO2", "space_group": "Pnnm", "share_of_atoms": 0.25, "formation_energy_eV_per_atom": -0.625, "structure_is_from": "the Materials Project"}, {"formula": "Zn2PtO4", "space_group": "P4_322", "share_of_atoms": 0.194, "formation_energy_eV_per_atom": -1.233, "structure_is_by_analogy": true}, {"formula": "O2", "space_group": "C2/m", "share_of_atoms": 0.056, "formation_energy_eV_per_atom": -0.028, "structure_is_from": "the Materials Project"}], "energy_above_that_mixture_meV_per_atom": 104}, "structure": {"cell": {"a": 5.179, "c": 8.751}, "sites": [["Zn", "2b", 0, 0, 0], ["Pt", "2c", "1/3", "2/3", 0.25], ["Sb", "2d", "2/3", "1/3", 0.25], ["O", "12i", 0.0022, 0.3493, 0.1299]], "relaxed_in": "r²SCAN", "before_relaxation": {"source": "a calculated one from the Alexandria database", "space_group": "P-31c", "cell": {"a": 5.251, "c": 8.902}, "sites": [["Zn", "2b", 0, 0, 0], ["Pt", "2c", "1/3", "2/3", 0.25], ["Sb", "2d", "2/3", "1/3", 0.25], ["O", "12i", 0.0026, 0.3509, 0.1299]]}}, "notes_on_the_results": {"notes": ["Through its 6 O, Zn shares corners with 6 Pt and 6 Sb. Through its 6 O, Pt shares edges with 3 Sb, and corners with 6 Zn. Through its 6 O, Sb shares edges with 3 Pt, and corners with 6 Zn.", "The Pt ions lie on a symmetry axis and, by a rough count from the net moment, may have their d level partly filled. Uniform strains that split it led to no clearly lower state, but no run started from a Jahn–Teller distortion that alternates from ion to ion. So r²SCAN could have missed a gap that needs such a distortion, or an order of the orbitals or charges.", "Spin–orbit coupling's change in the states at the Fermi level is so large that it may come from a sharp peak in the density of states, and is then unreliable.", "Spin–orbit coupling takes its largest spin moment from 0.24 to 0.13 μB."]}, "run_times": {"relaxation_and_ground_state": ["The learned potential PET-MAD, first guess at the structure, which DFT may not use (18 atoms): 14 s on 4 vCPUs (AMD EPYC).", "r²SCAN single point, 3 runs (18 atoms): from 12 s (48 k-points, spin-polarised) to 19 s (144 k-points, spin-polarised, light settings) on 4 vCPUs (AMD EPYC), summing to 44 s.", "r²SCAN single point, 11 runs (spin-polarised): from 7 s (18 atoms, 196 k-points, light settings) to 35 s (36 atoms, 300 k-points) on 16 vCPUs (AMD EPYC), summing to 3.1 min.", "r²SCAN relaxation, 3 runs (18 atoms, spin-polarised): from 17 s (245 k-points, 6 steps) to 34 s (180 k-points, 8 steps) on 16 vCPUs (AMD EPYC), summing to 80 s.", "r²SCAN single point with band energies, 2 runs (18 atoms, 600 k-points, spin-polarised): 19 s (bands at 25 k-points) and 29 s (bands at 151 k-points) on 16 vCPUs (AMD EPYC).", "r²SCAN single point with density of states (18 atoms, 144 k-points, 1,152-point k-mesh for the density of states, spin-polarised): 14 s on 16 vCPUs (AMD EPYC).", "r²SCAN+SOC single point with density of states (18 atoms, 144 k-points, 1,152-point k-mesh for the density of states): 66 s on 16 vCPUs (AMD EPYC).", "Together these used 1.8 vCPU-hours."]}}